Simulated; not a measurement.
{"formula": "Ba2BiPuO6", "space_group": "C2/m", "property": "magnetic ground state among collinear orders", "method": {"name": "r²SCAN", "program": "dft", "known_error": "On compounds of Ce, Yb and the actinides in our tests, it told rightly whether a magnet has a net moment or is an antiferromagnet in 29 of 41, and gave moments to 30 of 43 that have no magnetic order."}, "notes": ["The moments are spins alone, and a site's is that within a sphere whose radius is about 0.4 of its atom's shortest bond.", "The values with spin–orbit coupling rest on a further run, with no atom moved and the spins started along c. All the others leave it out. A small change in an actinide's spin doesn't show that the coupling matters little.", "A partly filled 5f shell has several states in r²SCAN, and a calculation can end in one that is up to 0.1 eV per atom above the lowest, with another gap and another ranking of the magnetic orders.", "The moments on plutonium are the spins alone, without the orbital moment, which opposes the spin and is usually as large or larger. The real moments on plutonium, and their order, may be quite different, or they may vanish.", "The fillings of the 5f orbitals in these states weren't compared, so some of the difference between them may not be a coupling of the spins.", "r²SCAN puts the filled 5f levels of plutonium too high and the empty ones too low, so the real gap may be much wider than r²SCAN's, as it was by 1.5 to 2 eV in our tests of three dioxides.", "With spin–orbit coupling a gap in r²SCAN is usually too narrow, so it needn't be nearer the real one than the gap without."], "caution": "Some of these results are doubtful; see the notes after them.", "structure": {"cell": {"a": 10.717, "b": 6.192, "c": 6.259, "beta": 125.49}, "sites": [["Ba", "4i", 0.2497, 0, 0.7407], ["Bi", "2a", 0, 0, 0], ["Pu", "2d", 0, 0.5, 0.5], ["O", "4i", 0.2618, 0, 0.1808], ["O", "8j", 0.0456, 0.2591, 0.307]], "relaxed_in": "r²SCAN", "starting_structure": "a calculated one, made by putting other elements into a structure from the Materials Project or the Crystallography Open Database and relaxing it with the learned potential PET-OMat"}, "values": {"magnetic_order": "antiferromagnetic", "kind_of_order_is_decided_in_this_method": true, "net_moment_μB_per_formula_unit": 0.0, "site_moments_μB": {"Pu": [2.81, -2.81]}, "with_spin_orbit": {"sizes_of_spin_moments_μB": {"Pu": 2.6}}, "without_it_on_the_same_k_points": {"sizes_of_spin_moments_μB": {"Pu": 2.81}}, "list_of_orders": [{"order": "the ground state's order (spins opposed in 3/5 of the Pu–Pu pairs at 6.20 Å and none at 6.26 Å)", "energy_meV_per_magnetic_atom": -97}, {"order": "spins opposed in 4/5 of the Pu–Pu pairs at 6.20 Å and none at 6.26 Å", "energy_meV_per_magnetic_atom": -91}, {"order": "spins opposed in 3/5 of the Pu–Pu pairs at 6.20 Å and all at 6.26 Å", "energy_meV_per_magnetic_atom": -91}, {"order": "spins opposed in 2/5 of the Pu–Pu pairs at 6.20 Å and all at 6.26 Å", "energy_meV_per_magnetic_atom": -90}, {"order": "parallel spins", "energy_meV_per_magnetic_atom": 0}]}, "ground_state": {"method": "r²SCAN", "program": "dft", "energy_above_hull_meV_per_atom": 0}, "notes_on_the_results": {"notes": ["By their coarse meshes of k-points, the list's energies can be several meV off.", "Spins are opposed in 2/3 of the Pu–Pu pairs at 6.19 Å and in half at 6.21 Å. The spins form alternating (110) layers, 5.0 Å apart. With its spins parallel, the net moment is 3.00 μB per formula unit, which counts the spin outside the spheres too.", "This is the lowest state found from seven collinear starts. The list's distances and energies, per Pu, are from rougher runs with fewer k-points, on the structure relaxed from parallel spins. With the two compared states relaxed and with the full k-points, this state lies 99 meV per Pu below parallel spins. The list leaves out further states, from −9.6 up."]}}